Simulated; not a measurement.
{"material": "amorphous Be₀.₉P₀.₁O₁.₁₅ on 4H-SiC", "family": "amorphous insulators on GaN and silicon carbide", "design": {"channel": "4H-SiC", "host": "Be", "guest": "P", "share": 0.1, "nitrogen": 0}, "what": "one cell of amorphous Be₀.₉P₀.₁O₁.₁₅", "formula": "Be59O74P6", "method": "Quenched from the melt with the learned potential PET-MAD, which also gave the vibrations, and relaxed with its cell in r²SCAN (our DFT code). The gap with vibrations is from one snapshot, so its difference from the gap at rest is noisy. A gap is at Γ. It passes over one filled level for every 20 anions, and up to as many empty ones that are spread over fewer than ten atoms. The optical permittivity is from r²SCAN in VASP.", "check_against_measurements": {"summary": "Barriers for holes were compared with 18 photoemission values from three groups, mostly of simple oxides on GaN. A change of insulator within one group's values was 0.63 eV off, against 1.03 eV for predicting no change, but among the metal oxides alone it was hardly better than predicting no change. Barriers for electrons failed the same check (1.6 eV off, no better than no change), and oxynitrides, the interface's own dipole and the other properties are unchecked.", "properties": {"barrier for holes": {"bar": "missed, with an error in a change of 0.63 eV, where 0.5 was allowed and predicting no change gives 1.03", "least_change_taken_as_resolved": "0.65 eV"}}, "failed": {"barrier for electrons": "an error in a change of 1.63 eV, against a bar of 0.50 and 1.60 for predicting no change"}}, "known_limit": "Against 12 measured cases on GaN and SiC, ten of this method's conduction edges were within about 0.8 eV, as often high as low. MgO's was about 3 eV too low, and that of an oxide of Al and Ti 1.5 eV too high. So a change in the barrier for electrons between insulators was no better than predicting none.", "caveats": ["By our own rule, a cell is partly crystallised if its cations' strongest Bragg peak is over half a perfect crystal's. Glassy ones have 0.15 to 0.4 of it, and some lie between.", "The hybrid's gaps of these glasses can miss those of real films by about 2 eV either way. Silica's is 9.9 eV against a measured 8.9 (Afanas'ev and Stesmans, 2000), and MgO's barriers on GaN are 2.3 eV for holes and 0.1 for electrons, against a measured 1.2 and 2.8 (Supardan and colleagues, 2019)."], "quench_ps": 15.3, "partly_crystallised": false, "density_g_cm3": 2.343, "optical_permittivity_zz": 2.513, "gap_ev": {"r2scan": 5.702, "hse06": 6.869, "dielectric_dependent_pbe0": 9.111, "dielectric_dependent_pbe0_with_vibrations": 8.745}, "cations": {"Be": {"anions_around": 3.475, "median_bond_angstrom": 1.587}, "P": {"anions_around": 4.0, "median_bond_angstrom": 1.533}}, "largest_force_left_ev_angstrom": 0.038, "structure_from_learned_potential": {"lattice_angstrom": [[11.05, 0.0, 0.0], [0.0, 11.05, 0.0], [0.0, 0.0, 11.05]], "sites_fractional": [["O", 0.4761, 0.4416, 0.4314], ["O", 0.9172, 0.9713, 0.0468], ["Be", 0.9734, 0.8383, 0.9802], ["Be", 0.7413, 0.5022, 0.8672], ["Be", 0.7924, 0.5128, 0.6365], ["Be", 0.8355, 0.7352, 0.7962], ["O", 0.8304, 0.4271, 0.952], ["Be", 0.1894, 0.0036, 0.0226], ["Be", 0.2189, 0.6756, 0.2922], ["O", 0.8053, 0.7048, 0.2691], ["O", 0.7187, 0.0054, 0.1821], ["O", 0.8272, 0.6573, 0.6539], ["O", 0.0424, 0.5027, 0.8115], ["Be", 0.8944, 0.6632, 0.1705], ["O", 0.5181, 0.3899, 0.1119], ["Be", 0.7798, 0.9962, 0.0551], ["O", 0.5914, 0.5082, 0.9399], ["O", 0.6332, 0.0896, 0.4722], ["Be", 0.6455, 0.0733, 0.6096], ["P", 0.1272, 0.0407, 0.7838], ["Be", 0.4472, 0.3305, 0.5185], ["O", 0.1235, 0.8765, 0.9992], ["O", 0.6736, 0.4888, 0.2898], ["Be", 0.1978, 0.8117, 0.8962], ["O", 0.0037, 0.0766, 0.8362], ["Be", 0.4307, 0.2697, 0.7017], ["O", 0.7359, 0.8568, 0.7575], ["O", 0.0767, 0.9121, 0.2311], ["O", 0.8739, 0.1925, 0.0218], ["Be", 0.5717, 0.0059, 0.1731], ["Be", 0.1931, 0.1947, 0.1353], ["O", 0.3105, 0.5826, 0.3297], ["Be", 0.7935, 0.2945, 0.9651], ["O", 0.0634, 0.4118, 0.028], ["Be", 0.099, 0.7909, 0.1176], ["O", 0.5737, 0.0447, 0.7223], ["O", 0.4858, 0.8324, 0.5157], ["Be", 0.4323, 0.8139, 0.8547], ["O", 0.3123, 0.2375, 0.0344], ["Be", 0.954, 0.6195, 0.6169], ["Be", 0.6275, 0.3449, 0.2227], ["O", 0.5629, 0.7254, 0.2969], ["O", 0.5375, 0.3249, 0.6337], ["O", 0.8936, 0.2762, 0.6405], ["O", 0.409, 0.1931, 0.8128], ["O", 0.6379, 0.648, 0.1047], ["Be", 0.8164, 0.0083, 0.2825], ["Be", 0.2065, 0.2536, 0.5605], ["O", 0.593, 0.2384, 0.3072], ["Be", 0.3913, 0.5531, 0.4381], ["Be", 0.0064, 0.0223, 0.1618], ["Be", 0.6892, 0.9937, 0.7919], ["O", 0.6565, 0.2618, 0.9469], ["Be", 0.2107, 0.2228, 0.3205], ["O", 0.5223, 0.1147, 0.0872], ["Be", 0.8216, 0.918, 0.6667], ["Be", 0.3832, 0.1296, 0.0987], ["Be", 0.1509, 0.3968, 0.1353], ["O", 0.4567, 0.9588, 0.8972], ["Be", 0.9717, 0.0967, 0.9798], ["O", 0.7803, 0.0548, 0.6647], ["O", 0.2835, 0.4458, 0.1313], ["O", 0.747, 0.6521, 0.8666], ["P", 0.4597, 0.7382, 0.6131], ["P", 0.971, 0.3533, 0.5558], ["O", 0.097, 0.9495, 0.4568], ["O", 0.9718, 0.7402, 0.0867], ["O", 0.1741, 0.1814, 0.4469], ["Be", 0.7972, 0.7929, 0.3728], ["Be", 0.9503, 0.1811, 0.3849], ["Be", 0.3419, 0.5486, 0.1997], ["Be", 0.6115, 0.4803, 0.4185], ["O", 0.144, 0.901, 0.7676], ["O", 0.0677, 0.6793, 0.6699], ["Be", 0.537, 0.5421, 0.0744], ["Be", 0.6478, 0.7453, 0.7875], ["O", 0.9532, 0.0983, 0.5027], ["P", 0.536, 0.1416, 0.3855], ["O", 0.238, 0.5286, 0.7057], ["P", 0.135, 0.5957, 0.7663], ["Be", 0.3429, 0.0177, 0.2566], ["Be", 0.5764, 0.9014, 0.9642], ["Be", 0.0223, 0.8248, 0.7224], ["O", 0.5653, 0.7681, 0.9], ["O", 0.4327, 0.1964, 0.4573], ["O", 0.1344, 0.2916, 0.2245], ["O", 0.0966, 0.1007, 0.0783], ["Be", 0.4662, 0.0656, 0.8059], ["Be", 0.376, 0.3535, 0.0931], ["Be", 0.578, 0.7869, 0.4184], ["Be", 0.1022, 0.4016, 0.896], ["O", 0.9273, 0.4865, 0.5707], ["O", 0.6843, 0.0079, 0.9439], ["O", 0.222, 0.0757, 0.8809], ["Be", 0.6154, 0.1374, 0.9899], ["Be", 0.3138, 0.7027, 0.0631], ["O", 0.5868, 0.6936, 0.667], ["O", 0.7677, 0.3189, 0.1854], ["Be", 0.9476, 0.9471, 0.487], ["O", 0.2977, 0.151, 0.2382], ["Be", 0.2306, 0.3883, 0.7087], ["O", 0.1043, 0.3504, 0.5939], ["O", 0.942, 0.8826, 0.6154], ["Be", 0.6423, 0.6535, 0.9615], ["Be", 0.1055, 0.0803, 0.5179], ["O", 0.4927, 0.0321, 0.3022], ["O", 0.3915, 0.7875, 0.7215], ["O", 0.3163, 0.9976, 0.0963], ["O", 0.3331, 0.796, 0.9604], ["O", 0.9483, 0.7993, 0.8428], ["Be", 0.3981, 0.9127, 0.0242], ["O", 0.4235, 0.6295, 0.1135], ["Be", 0.6284, 0.4242, 0.6489], ["O", 0.2098, 0.708, 0.156], ["O", 0.6791, 0.5154, 0.5384], ["Be", 0.9326, 0.462, 0.0415], ["Be", 0.2869, 0.2196, 0.8872], ["O", 0.7278, 0.4471, 0.7393], ["O", 0.858, 0.9191, 0.3789], ["O", 0.3195, 0.3136, 0.6191], ["Be", 0.6775, 0.6442, 0.2478], ["Be", 0.7976, 0.4493, 0.2245], ["P", 0.1507, 0.8824, 0.348], ["O", 0.1356, 0.7483, 0.3755], ["O", 0.4007, 0.6299, 0.5539], ["O", 0.1489, 0.1008, 0.6593], ["O", 0.2031, 0.3261, 0.8345], ["O", 0.5236, 0.8777, 0.1015], ["O", 0.1758, 0.6767, 0.8675], ["O", 0.9152, 0.1191, 0.2566], ["O", 0.8961, 0.5223, 0.1633], ["Be", 0.5324, 0.7403, 0.16], ["O", 0.2816, 0.9174, 0.3317], ["Be", 0.8523, 0.2134, 0.1588], ["Be", 0.5894, 0.3762, 0.9846], ["Be", 0.7004, 0.6692, 0.5729], ["O", 0.7055, 0.7656, 0.4741], ["Be", 0.8779, 0.1411, 0.6151], ["O", 0.9501, 0.3171, 0.4234]]}, "structure_after_r2scan": {"lattice_angstrom": [[11.23, -0.038, -0.263], [-0.038, 11.011, 0.081], [-0.263, 0.081, 10.905]], "sites_fractional": [["O", 0.4813, 0.4409, 0.4218], ["O", 0.9166, 0.9704, 0.0472], ["Be", 0.9719, 0.8374, 0.9841], ["Be", 0.7409, 0.5042, 0.8685], ["Be", 0.79, 0.5112, 0.6372], ["Be", 0.8335, 0.7319, 0.7986], ["O", 0.8306, 0.4305, 0.9555], ["Be", 0.1888, 0.0035, 0.026], ["Be", 0.2247, 0.6773, 0.2944], ["O", 0.807, 0.7007, 0.2733], ["O", 0.7213, 0.005, 0.1816], ["O", 0.8258, 0.6558, 0.6596], ["O", 0.0405, 0.501, 0.8037], ["Be", 0.898, 0.6609, 0.1786], ["O", 0.5196, 0.3887, 0.1075], ["Be", 0.781, 0.9925, 0.0559], ["O", 0.588, 0.5083, 0.9348], ["O", 0.6336, 0.0926, 0.4746], ["Be", 0.6478, 0.0812, 0.6136], ["P", 0.1242, 0.0397, 0.7868], ["Be", 0.4549, 0.3306, 0.5092], ["O", 0.1224, 0.876, 0.0026], ["O", 0.6802, 0.484, 0.2883], ["Be", 0.1919, 0.8128, 0.8979], ["O", 0.0035, 0.0755, 0.835], ["Be", 0.424, 0.2756, 0.6987], ["O", 0.7337, 0.8591, 0.7571], ["O", 0.081, 0.9128, 0.235], ["O", 0.8759, 0.1943, 0.0189], ["Be", 0.5746, 0.004, 0.1727], ["Be", 0.1953, 0.1924, 0.1384], ["O", 0.3128, 0.5802, 0.3288], ["Be", 0.7932, 0.2973, 0.9637], ["O", 0.0647, 0.419, 0.0256], ["Be", 0.1018, 0.789, 0.1213], ["O", 0.575, 0.0509, 0.7234], ["O", 0.4831, 0.8218, 0.5053], ["Be", 0.4285, 0.8147, 0.8491], ["O", 0.3168, 0.2345, 0.0352], ["Be", 0.9483, 0.6203, 0.6189], ["Be", 0.6335, 0.3432, 0.2202], ["O", 0.567, 0.7153, 0.2967], ["O", 0.5321, 0.3293, 0.6353], ["O", 0.897, 0.2772, 0.6403], ["O", 0.4043, 0.1933, 0.8092], ["O", 0.6349, 0.6457, 0.1031], ["Be", 0.8228, 0.0089, 0.2818], ["Be", 0.1992, 0.2689, 0.5536], ["O", 0.5911, 0.2404, 0.3054], ["Be", 0.396, 0.5486, 0.4373], ["Be", 0.01, 0.0212, 0.1637], ["Be", 0.6883, 0.9932, 0.7942], ["O", 0.657, 0.2634, 0.9452], ["Be", 0.2054, 0.2201, 0.3221], ["O", 0.5268, 0.1124, 0.081], ["Be", 0.8187, 0.9212, 0.6681], ["Be", 0.3918, 0.1234, 0.0832], ["Be", 0.1549, 0.3986, 0.1336], ["O", 0.4543, 0.9598, 0.8929], ["Be", 0.9711, 0.0977, 0.9784], ["O", 0.7814, 0.0593, 0.6676], ["O", 0.2879, 0.4417, 0.1305], ["O", 0.7437, 0.6541, 0.8704], ["P", 0.4602, 0.732, 0.6093], ["P", 0.966, 0.3578, 0.5532], ["O", 0.0988, 0.9469, 0.4636], ["O", 0.9737, 0.7389, 0.0945], ["O", 0.1627, 0.1856, 0.448], ["Be", 0.7975, 0.792, 0.3748], ["Be", 0.9559, 0.1824, 0.3864], ["Be", 0.3435, 0.5474, 0.1987], ["Be", 0.6141, 0.4814, 0.4124], ["O", 0.1394, 0.8992, 0.7716], ["O", 0.0628, 0.6831, 0.6691], ["Be", 0.534, 0.5398, 0.07], ["Be", 0.6467, 0.7495, 0.7888], ["O", 0.9539, 0.0974, 0.5057], ["P", 0.5364, 0.143, 0.3839], ["O", 0.2349, 0.5354, 0.7101], ["P", 0.1317, 0.5974, 0.767], ["Be", 0.3411, 0.0179, 0.2594], ["Be", 0.5737, 0.9012, 0.9636], ["Be", 0.0166, 0.8241, 0.7261], ["O", 0.5632, 0.7698, 0.8973], ["O", 0.4355, 0.1968, 0.454], ["O", 0.1354, 0.2931, 0.2214], ["O", 0.0975, 0.0995, 0.0784], ["Be", 0.4661, 0.0684, 0.8007], ["Be", 0.3789, 0.3511, 0.0935], ["Be", 0.5797, 0.7836, 0.4157], ["Be", 0.1007, 0.4015, 0.8937], ["O", 0.919, 0.4894, 0.5666], ["O", 0.6832, 0.0058, 0.9443], ["O", 0.2205, 0.075, 0.8859], ["Be", 0.6192, 0.1372, 0.9875], ["Be", 0.3126, 0.7023, 0.0597], ["O", 0.588, 0.693, 0.6671], ["O", 0.7704, 0.3143, 0.1863], ["Be", 0.9491, 0.9465, 0.4894], ["O", 0.2875, 0.146, 0.2473], ["Be", 0.2286, 0.3939, 0.7095], ["O", 0.0996, 0.3604, 0.5894], ["O", 0.9358, 0.8844, 0.6188], ["Be", 0.6384, 0.6513, 0.9593], ["Be", 0.1048, 0.0802, 0.5229], ["O", 0.4932, 0.0335, 0.2996], ["O", 0.3931, 0.786, 0.7127], ["O", 0.3209, 0.9971, 0.0975], ["O", 0.3309, 0.7984, 0.9562], ["O", 0.9458, 0.7966, 0.8461], ["Be", 0.3978, 0.9126, 0.0219], ["O", 0.4226, 0.6271, 0.1099], ["Be", 0.6252, 0.4273, 0.6489], ["O", 0.2155, 0.7099, 0.1555], ["O", 0.676, 0.5184, 0.5375], ["Be", 0.9358, 0.4647, 0.0453], ["Be", 0.2859, 0.2196, 0.885], ["O", 0.7278, 0.4457, 0.7406], ["O", 0.8623, 0.9158, 0.3777], ["O", 0.3127, 0.3219, 0.6166], ["Be", 0.6811, 0.6389, 0.2471], ["Be", 0.8038, 0.444, 0.2289], ["P", 0.1549, 0.8828, 0.3561], ["O", 0.1442, 0.7464, 0.3792], ["O", 0.403, 0.6178, 0.558], ["O", 0.1462, 0.1003, 0.6633], ["O", 0.2014, 0.328, 0.8352], ["O", 0.5243, 0.8757, 0.1016], ["O", 0.1694, 0.6749, 0.8745], ["O", 0.9209, 0.1182, 0.2568], ["O", 0.9008, 0.5192, 0.1703], ["Be", 0.5326, 0.7355, 0.158], ["O", 0.2833, 0.9201, 0.3429], ["Be", 0.8567, 0.2131, 0.1575], ["Be", 0.5872, 0.3754, 0.98], ["Be", 0.6996, 0.6723, 0.5754], ["O", 0.7068, 0.771, 0.4758], ["Be", 0.8819, 0.1405, 0.6178], ["O", 0.9419, 0.3194, 0.4196]]}, "run_times": ["r²SCAN and HSE06 on the channel's crystal in our DFT code (8 atoms): 8 s on 16 vCPUs (Intel Xeon).", "melt, quench and vibrations of the glass with PET-MAD, 6 runs (139 atoms): 3,218 to 3,987 s each on 4 vCPUs (AMD EPYC).", "r²SCAN relaxation of the glass in our DFT code, 6 runs (139 atoms): 128 to 317 s each on 16 vCPUs (Intel Xeon).", "levels of the glass in our DFT code, once with HSE06 and twice with dielectric-dependent PBE0, 6 runs (139 atoms): 158 to 400 s each on 16 vCPUs (AMD EPYC, Intel Xeon).", "melt and quench of the insulator on the channel with PET-MAD, 10 runs (313 atoms): 1,181 to 5,265 s each on 16 vCPUs (AMD EPYC, Intel Xeon).", "r²SCAN relaxation of the stack in our DFT code, 10 runs (409 atoms): 209 to 501 s each on 16 vCPUs (Intel Xeon)."]}